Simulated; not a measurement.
{"film": "amorphous MgSiO₃", "guest": "Cr", "charge": "+2", "method": "Plane-wave PAW DFT in our DFT code, at Γ, in fixed periodic cells with one added atom of the guest. Many starts were proposed by a learned potential, and r²SCAN found every structure here, with a cutoff of 330 eV, coarse grids and a held total spin. Energies are single points at those structures, with a free spin and the program's search for lower electronic states, in r²SCAN, r²SCAN+rVV10 and PBEsol at 570 eV, and in HSE06 and DD-PBE0 at 510 eV. (The cutoffs are smooth, and the program's warnings quote their upper ends, 10% higher.) Another method may prefer another site, spin or path than r²SCAN's. DD-PBE0 is PBE0 with 1/ε∞ of exact exchange, here 0.4. A full shell with a wide gap was tested for a magnetic state only in r²SCAN. There is no spin–orbit coupling, and no thermal or zero-point term. A cell's highest filled and lowest empty Kohn–Sham levels are given where they lie at the guest, shifted for its images, which can put them outside the gap.", "cells": "The film is modelled by 5 periodic cells, with no surface, which were chosen from 8 for a low energy and a wide gap. They were quenched from the melt, with springs to keep hot anions from pairing: 5 by the learned potential NEP89, under 1 GPa, at a median of about 9 K/ps. The learned potential PET-MAD-S 1.6 then annealed each briefly and kept whichever of 210 or more local disturbances lowered it, and r²SCAN+rVV10 relaxed it to zero stress. This record uses 2 of them.", "check_against_measurements": "This film and charge haven't been checked. In the method's main check, which it missed, singly charged ions' barriers in SiO₂ and As₂Se₃ were about a quarter too low. Six looser comparisons were from 56% too low to 31% too high, and four disputed or doubtful measurements were missed by factors of 2 to 9.", "known_errors": "Cells' barriers scatter by a median 21% of their mean. A missed chain leaves a barrier too high, and a missed site too low. Searched twice as hard from another seed, 11 barriers under 2.8 eV moved by a mean of 7% (37% at worst). Higher ones are usually too high: 11 moved by a mean of 12% (39% at worst), mostly downwards. The RPA, at r²SCAN's structures, differed from 113 full shells' barriers by a mean of 4%, and VASP's r²SCAN from 14 barriers by 1%. In cells four times as large, 9 barriers at charge +1 moved by a mean of 1.4%, and 3 other saddles weren't found again. Real films have rarer and deeper traps, and other defects, than a few small cells do.", "film_alone": {"atoms_in_a_cell": {"Mg": 22, "O": 66, "Si": 22}, "density_g_per_cm3": 2.81, "r²SCAN_permittivity_at_Γ_as_a_median_of_three_cells": {"static": 7.14, "optical": 2.53}, "gap_at_Γ_eV": {"r²SCAN": 4.49, "r²SCAN+rVV10": 4.39, "PBEsol": 3.8, "HSE06": 5.57, "DD-PBE0": 7.84}}, "definitions": "A cell's barrier is the highest top on the lowest chain of hops found that takes the guest from its lowest site to a site at least 10 Å away, and counts from the lowest site. The search, in r²SCAN, pulled the guest from the low sites in many directions, ran elastic bands between some of them, converged the saddles that mattered, and relaxed to both sides of each. The other methods were run only at the first site and r²SCAN's one or two highest tops, so they can miss their own highest. It's that atom's own barrier, with no field and no other defect. The charge is the whole cell's, and the barrier has no correction for its images. The film's strain energy is that of its atoms as they stand, with the guest taken away, over the untouched film. Its lasting change compares the last site with the first, each emptied and relaxed. Two of the film's atoms count as bonded up to 0.33 Å over their covalent radii's sum, unless both are Si, Ge, B or P and they share two or more N, O or C neighbours. A bond is listed as broken or made only if their distance also changes by over 0.5 Å, and a metal's contacts with metals, Si or Ge aren't listed.", "this_charge's_mean_energy_over_the_stablest_at_mid-gap_eV": {"r²SCAN": 0.0, "HSE06": 0.0}, "methods_spread_percent_of_r²SCAN's": 13, "methods_agree_on_the_cells'_order": true, "by_cell": {"cell 1": {"search": "12 paths that a learned potential proposed, 315 pulls and 14 bands met 142 sites and 50 converged saddles, in 12,474 force calls, of which the last 3,780 gained little or nothing.", "r²SCAN": {"lowest_site": {"film's_bonds_changed": {"broken": {"Mg–O": 2}, "made": {"Mg–O": 3}}, "neighbours_Å": "O 1.97, O 1.99, O 2.01", "guest's_Bader_charge_e": 1.46, "cell's_moment_μB": 4.0, "guest's_Hirshfeld_moment_μB": 3.69, "highest_filled_level": {"over_the_film's_valence_edge_eV": 0.16, "share_on_the_guest": 0.75}, "lowest_empty_level": {"over_the_film's_valence_edge_eV": 1.99, "share_on_the_guest": 0.78}, "film's_strain_energy_eV": 2.76, "atoms_within_3.6_Å_of_the_guest_xyz": "O -1.62 0.05 -1.13; O 0.76 -1.67 0.78; O 1.65 1.05 0.45; Mg 3.08 0.18 -0.66; Mg 0.15 -1.77 2.61; O 0.98 -0.02 3.07; Si 1.58 2.55 1.19; Si 1.74 -2.77 0.11; O 0.04 3.04 1.23; O 2.18 -0.06 -2.50; Si -2.51 1.20 -1.96; O -1.86 -1.88 2.19; O 2.99 -1.86 -0.45; O -1.49 0.80 3.15"}, "highest_top": {"distance_from_the_lowest_site_Å": 3.0, "film's_bonds_changed_since_then": {"broken": {"Mg–O": 6}, "made": {"Mg–O": 3}}, "neighbours_Å": "O 2.01, O 2.02, O 2.06, O 2.15", "guest's_Bader_charge_e": 1.44, "cell's_moment_μB": 4.0, "guest's_Hirshfeld_moment_μB": 3.67, "highest_filled_level": {"over_the_film's_valence_edge_eV": -0.26, "share_on_the_guest": 0.84}, "lowest_empty_level": {"over_the_film's_valence_edge_eV": 2.61, "share_on_the_guest": 0.74}, "film's_strain_energy_eV": 3.7, "atoms_within_3.6_Å_of_the_guest_xyz": "O -1.97 -0.32 0.23; O 0.12 0.41 1.97; O 0.11 -0.67 -1.94; O 1.98 0.43 -0.74; Si 1.43 0.21 -2.28; Mg -1.75 0.04 2.11; Si 1.57 -0.13 2.51; Si -2.61 -1.52 -0.71; O 1.74 -1.64 1.99; Mg 0.08 -2.83 -1.54; O 2.72 0.81 1.74; O -1.68 -2.83 -0.48; O -1.48 1.83 -2.39; Si 3.32 0.41 0.26; Mg -1.44 0.01 -3.11; O 2.00 -2.64 -0.93; O 1.02 1.66 -2.95"}, "hops": [{"top_eV": 0.74, "neighbours_at_the_top_Å": "O 1.99, O 2.01, O 2.04", "next_site_eV": 0.08, "neighbours_there_Å": "O 2.01, O 2.03, O 2.07, O 2.12", "guest_moves_Å": 1.5, "film's_largest_move_Å": 1.6, "lesser_sites_passed": 3}, {"top_eV": 2.05, "neighbours_at_the_top_Å": "O 2.01, O 2.02, O 2.06, O 2.15", "next_site_eV": 0.66, "neighbours_there_Å": "O 1.96, O 2.03, O 2.08, O 2.30", "guest_moves_Å": 2.7, "film's_largest_move_Å": 3.2, "lesser_sites_passed": 2}, {"top_eV": 2.02, "neighbours_at_the_top_Å": "O 2.05, O 2.09, O 2.13, O 2.23, O 2.33", "next_site_eV": 0.95, "neighbours_there_Å": "O 2.03, O 2.06, O 2.08, O 2.14, O 2.54", "guest_moves_Å": 0.3, "film's_largest_move_Å": 1.2}, {"top_eV": 1.83, "neighbours_at_the_top_Å": "O 1.90, O 2.02, O 2.36", "next_site_eV": 0.06, "neighbours_there_Å": "O 1.98, O 1.99, O 2.02, O 2.11", "guest_moves_Å": 2.4, "film's_largest_move_Å": 2.8, "lesser_sites_passed": 2}, {"top_eV": 1.65, "neighbours_at_the_top_Å": "O 1.96, O 2.04, O 2.06, O 2.22, Mg 3.03", "next_site_eV": 1.02, "neighbours_there_Å": "O 1.95, O 1.96, O 2.00, O 2.24, O 2.28", "guest_moves_Å": 3.6, "film's_largest_move_Å": 2.3, "lesser_sites_passed": 3}, {"top_eV": 1.84, "neighbours_at_the_top_Å": "O 1.97, O 1.99, O 2.02, O 2.37, O 2.43, O 2.63", "next_site_eV": 1.51, "neighbours_there_Å": "O 1.97, O 1.99, O 2.01, O 2.08", "guest_moves_Å": 2.0, "film's_largest_move_Å": 1.9, "lesser_sites_passed": 1}], "film's_bonds_changed_at_the_end": {"broken": {"Mg–O": 6, "Si–O": 1}, "made": {"Mg–O": 4, "Si–O": 1}}, "lasting_change_in_the_film_eV": 0.97}}, "cell 2": {"search": "5 paths that a learned potential proposed, 735 pulls and 21 bands met 249 sites and 57 converged saddles, in 25,108 force calls, of which the last 9,403 gained little or nothing. It had gone on from a lower site that was found after it first ended.", "r²SCAN": {"lowest_site": {"film's_bonds_changed": {"broken": {"Mg–O": 18}, "made": {"Mg–O": 15}}, "neighbours_Å": "O 2.02, O 2.03, O 2.09, O 2.14, O 2.32", "guest's_Bader_charge_e": 1.45, "cell's_moment_μB": 4.0, "guest's_Hirshfeld_moment_μB": 3.62, "highest_filled_level": {"over_the_film's_valence_edge_eV": 1.41, "share_on_the_guest": 0.77}, "film's_strain_energy_eV": 2.49, "atoms_within_3.6_Å_of_the_guest_xyz": "O 0.75 1.72 -0.74; O -0.26 -0.94 -1.78; O -0.54 -1.86 0.79; O 0.27 1.24 1.73; O 1.86 -1.02 0.93; Si 0.96 -2.24 1.41; Mg 2.29 0.62 1.88; Si 0.31 -0.07 -3.02; O -1.94 0.17 2.34; Mg -0.33 2.98 0.50; Mg 0.01 -2.85 -1.20; Si 1.87 1.84 -1.88; Si -0.67 1.00 3.02; O 1.88 0.38 -2.64; O -2.30 2.35 0.69; Si -3.00 1.06 1.36; O -3.49 -0.01 0.25; Mg -1.89 -1.95 2.34"}, "highest_top": {"distance_from_the_lowest_site_Å": 10.2, "film's_bonds_changed_since_then": {"broken": {"Mg–O": 6}, "made": {"Mg–O": 7}}, "neighbours_Å": "O 2.02, O 2.10, O 2.12, O 2.53", "guest's_Bader_charge_e": 1.49, "cell's_moment_μB": 4.0, "guest's_Hirshfeld_moment_μB": 3.71, "highest_filled_level": {"over_the_film's_valence_edge_eV": 0.92, "share_on_the_guest": 0.86}, "lowest_empty_level": {"over_the_film's_valence_edge_eV": 2.63, "share_on_the_guest": 0.76}, "film's_strain_energy_eV": 4.51, "atoms_within_3.6_Å_of_the_guest_xyz": "O 1.56 1.28 -0.15; O -0.96 1.48 1.14; O 0.46 -1.52 -1.41; O 0.24 -2.17 1.27; O -2.26 0.55 -1.32; O -2.47 -0.61 1.10; Si -1.90 0.57 2.08; Si 1.13 -0.64 -2.59; Mg 0.72 2.66 1.15; O 0.15 0.50 -3.07; Si -3.07 -0.49 -0.42; Mg 0.25 -3.18 -0.37; O -0.80 -0.19 3.11; Si 2.70 1.31 -1.26; O 1.43 1.34 2.67; O 2.63 -0.13 -2.05; O 2.78 -1.31 1.53; Si 1.77 -2.46 1.88"}, "hops": [{"top_eV": 1.7, "neighbours_at_the_top_Å": "O 1.92, O 2.05, O 2.06, O 2.12", "next_site_eV": 0.23, "neighbours_there_Å": "O 2.01, O 2.07, O 2.15, O 2.17, O 2.24", "guest_moves_Å": 0.1, "film's_largest_move_Å": 1.8}, {"top_eV": 1.62, "neighbours_at_the_top_Å": "O 2.00, O 2.17, O 2.30, O 2.30, O 2.35", "next_site_eV": 0.89, "neighbours_there_Å": "O 1.98, O 2.05, O 2.06, O 2.46", "guest_moves_Å": 2.7, "film's_largest_move_Å": 0.9, "lesser_sites_passed": 1}, {"top_eV": 2.24, "neighbours_at_the_top_Å": "O 1.98, O 2.13, O 2.16, O 2.36, O 2.61", "next_site_eV": 1.2, "neighbours_there_Å": "O 1.98, O 2.09, O 2.10, O 2.16, O 2.57", "guest_moves_Å": 2.9, "film's_largest_move_Å": 1.3, "lesser_sites_passed": 2}, {"top_eV": 2.18, "neighbours_at_the_top_Å": "O 1.89, O 2.03, O 2.19, O 2.28, O 2.62", "next_site_eV": 1.93, "neighbours_there_Å": "O 1.86, O 2.04, O 2.07, O 2.12, O 2.48", "guest_moves_Å": 1.9, "film's_largest_move_Å": 0.9, "lesser_sites_passed": 1}, {"top_eV": 2.83, "neighbours_at_the_top_Å": "O 1.88, O 1.93, O 1.99, O 2.08, O 2.50, Mg 2.66", "next_site_eV": 1.44, "neighbours_there_Å": "O 2.00, O 2.04, O 2.04, O 2.38, O 2.40", "guest_moves_Å": 2.7, "film's_largest_move_Å": 2.6}, {"neighbours_at_the_top_Å": "O 2.02, O 2.10, O 2.12, O 2.53", "next_site_eV": 2.02, "neighbours_there_Å": "O 1.99, O 2.12, O 2.12, O 2.22, O 2.28", "guest_moves_Å": 3.6, "film's_largest_move_Å": 0.8, "lesser_sites_passed": 1}], "film's_bonds_changed_at_the_end": {"broken": {"Mg–O": 6}, "made": {"Mg–O": 7}}, "lasting_change_in_the_film_eV": 1.44}}}, "doubts": ["Some of these results are doubtful; see the notes after them."], "notes_on_the_results": {"doubts": ["In cell 1 the guest leaves the film damaged, so a lower way probably exists, which may be a collective one.", "In cell 2 the guest leaves the film damaged, so a lower way probably exists, which may be a collective one."]}, "run_times": ["further relaxations at one charge, in r²SCAN at the searches' cutoff, in our DFT code, 2 runs (111 atoms): 111 to 175 s each on one H100.", "a stretch of the search for hops, in r²SCAN at the searches' cutoff, in our DFT code, 6 runs (111 atoms): 590 to 2,042 s each on one H100.", "searches for saddles and their ends with a learned potential, and not DFT, 4 runs (111 atoms): 488 to 564 s each on one shared H100.", "saddles from proposed paths, in r²SCAN at the searches' cutoff, in our DFT code, 2 runs (111 atoms): 144 to 369 s each on one H100.", "bands that could complete a lower chain, in r²SCAN at the searches' cutoff, in our DFT code, 3 runs (111 atoms): 50 to 64 s each on one H100.", "single points in r²SCAN, with the search for lower states, in our DFT code, 9 runs (110 to 111 atoms): 101 to 635 s each on 8 vCPUs (AMD EPYC 9755).", "single points in r²SCAN, then r²SCAN+rVV10, then PBEsol, with the search for lower states, in our DFT code, 5 runs (111 atoms): 262 to 356 s each on 8 vCPUs (AMD EPYC 9755).", "single points in HSE06, then DD-PBE0, with the search for lower states, in our DFT code, 5 runs (111 atoms): 31 to 40 s each on one H100.", "relaxations of the film with the guest taken out, in r²SCAN at the searches' cutoff, in our DFT code, 3 runs (110 atoms): 233 to 355 s each on 4 vCPUs (AMD EPYC 9755)."]}